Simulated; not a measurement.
{"formula": "C21H15BrO", "space_group": "Cc", "property": "orbital make-up of the electronic states", "method": {"name": "r²SCAN+rVV10, with Löwdin's projections of the states", "program": "our DFT code", "known_error": "In our tests on 61 crystals, our DFT code and VASP agreed within 0.05 eV on a centre and 1 point on a share nine times in ten, but another choice of orbitals often changes a share by 10 to 60% of itself, and typically moves a centre by 0.1 eV, or by 0.3 for an early metal's d and 0.7 for a metal's p."}, "notes": ["Our DFT code projects the states on free atoms' orbitals, made orthogonal by Löwdin's method, and our own script averages over energy, so counts and shares are approximate.", "A shell's centre is the mean energy of the middle 80% of its filled states, over all its element's atoms, and its marks are the means around their 10% and 90% points. Its count includes its share of the bonds, so a formally empty shell has one too.", "What a shell has below the lowest energy that is counted, as in the 2s bands of N, O and F, is left out, so its count can be short.", "Energies are from the valence-band top, and states are counted down to −12 eV. A shell may have gaps between its marks, so its centre is a mean and needn't be a level. Weight in a distant band can pull a mark far out, and the centre too.", "The shares of the highest filled and the lowest empty state are means over any states that are degenerate with them. Those within 0.3 eV can differ, since a flatter band nearby can outweigh that state.", "The rest of the states lies in shells that aren't named, such as most elements' outer s, or in no orbital, as between the atoms.", "These states are calculated without spin–orbit coupling, which would split Br 4p.", "The remaining notes are on the crystal's structure and ground state.", "In a crystal of molecules, the gap in r²SCAN+rVV10 was typically 35 to 45% narrower than by G₀W₀ in our tests."], "structure": {"cell": {"a": 36.859, "b": 6.976, "c": 5.92, "beta": 92.23}, "sites": [["C", "4a", 0, 0.1622, 0], ["C", "4a", 0.014, 0.3363, 0.5915], ["C", "4a", 0.0351, 0.1666, 0.9233], ["C", "4a", 0.043, 0.2515, 0.716], ["C", "4a", 0.0802, 0.2521, 0.6312], ["C", "4a", 0.0872, 0.3245, 0.4163], ["C", "4a", 0.11, 0.1805, 0.7608], ["C", "4a", 0.122, 0.3277, 0.3369], ["C", "4a", 0.1448, 0.1846, 0.6823], ["C", "4a", 0.1517, 0.2585, 0.4675], ["C", "4a", 0.1872, 0.2594, 0.3714], ["C", "4a", 0.2192, 0.2161, 0.4762], ["C", "4a", 0.2525, 0.2143, 0.347], ["C", "4a", 0.288, 0.2291, 0.4743], ["C", "4a", 0.2907, 0.3067, 0.6916], ["C", "4a", 0.3195, 0.1733, 0.3682], ["C", "4a", 0.3244, 0.331, 0.8009], ["C", "4a", 0.3534, 0.1936, 0.4764], ["C", "4a", 0.3552, 0.2732, 0.6921], ["C", "4a", 0.4716, 0.2565, 0.3716], ["C", "4a", 0.479, 0.1674, 0.1686], ["H", "4a", 0.0185, 0.4078, 0.4328], ["H", "4a", 0.0565, 0.1003, 0.0265], ["H", "4a", 0.0653, 0.3791, 0.3077], ["H", "4a", 0.1062, 0.12, 0.9265], ["H", "4a", 0.1265, 0.3853, 0.1701], ["H", "4a", 0.1669, 0.1269, 0.7878], ["H", "4a", 0.1878, 0.2987, 0.1934], ["H", "4a", 0.2213, 0.1817, 0.6548], ["H", "4a", 0.2668, 0.3505, 0.7785], ["H", "4a", 0.3171, 0.1126, 0.1998], ["H", "4a", 0.3265, 0.393, 0.9683], ["H", "4a", 0.3777, 0.1483, 0.3949], ["H", "4a", 0.4442, 0.2614, 0.431], ["H", "4a", 0.4575, 0.0978, 0.0693], ["H", "4a", 0.4949, 0.406, 0.6601], ["O", "4a", 0.2516, 0.2033, 0.1394], ["Br", "4a", 0.401, 0.3013, 0.8467]], "relaxed_in": "r²SCAN+rVV10", "starting_structure": "a measured one from the Crystallography Open Database"}, "values": {"filled_shells": {"C 2p": {"electrons_per_atom": 2.8, "centre_eV": -4.65, "lower_mark_eV": -9.4, "upper_mark_eV": -1.0}, "H 1s": {"electrons_per_atom": 0.7, "centre_eV": -5.71, "lower_mark_eV": -9.8, "upper_mark_eV": -2.9}, "O 2p": {"electrons_per_atom": 4.6, "centre_eV": -2.93, "lower_mark_eV": -6.3, "upper_mark_eV": -0.3}, "Br 4p": {"electrons_per_atom": 5.0, "centre_eV": -2.46, "lower_mark_eV": -5.6, "upper_mark_eV": -1.0}}, "shares_within_0.3_eV_of_the_valence_band_top_percent": {"C 2p": 89, "O 2p": 9, "Br 4p": 1, "the rest": 1}, "shares_within_0.3_eV_of_the_conduction_band_bottom_percent": {"C 2p": 83, "O 2p": 12, "Br 4p": 1, "the rest": 3}, "shares_of_the_highest_filled_state_percent": {"C 2p": 90, "O 2p": 8, "Br 4p": 1, "the rest": 1}, "shares_of_the_lowest_empty_state_percent": {"C 2p": 84, "O 2p": 12, "Br 4p": 1, "the rest": 3}}, "ground_state": {"method": "r²SCAN+rVV10", "program": "our DFT code", "energy_above_hull_meV_per_atom": 193, "magnetic_order": "none"}, "notes_on_the_results": {"notes": ["The remaining notes are on the crystal's structure and ground state.", "Its volume ends 9% smaller than in the measured structure from which it began. The calculation leaves out thermal and zero-point expansion."]}, "run_times": {"this_property": ["Our DFT code, r²SCAN+rVV10 single point with density of states (76 atoms, 80 k-points, 640-point k-mesh for the density of states): 8.7 min on 16 vCPUs (AMD EPYC)."]}}